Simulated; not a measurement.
{"formula": "ThGeS", "space_group": "I4/mmm", "property": "plasma frequency and Fermi velocity", "method": {"name": "r²SCAN", "program": "The DFT code and BoltzTraP2 26.3.1", "known_error": "In our tests on 28 metals, its plasma frequencies missed the measured ones by 13% in the median and were mostly too high, most of all in the magnets Fe and FeSn, at 1.7 and 2.6 times the measured."}, "notes": ["BoltzTraP2 interpolated the bands from 14850 irreducible k-points. The sums over the Fermi surface are at 300 K, without spin–orbit coupling. The plasma frequency is Drude's, unscreened. All electrons are taken to have one mean free path λ, which isn't calculated. Correlations that make electrons heavier are left out."], "caution": "The crystal's structure or ground state is in some doubt; see the notes after the results.", "values": {"plasma_frequency_eV": 4.44, "rms_fermi_velocity_1e5_m_per_s": 8.57, "resistivity_times_mean_free_path_1e-16_ohm_m2": 22.8, "lowest_plasma_frequency_eV": 1.24, "highest_plasma_frequency_eV": 5.36, "resistivity_times_mean_free_path_along_best_axis_1e-16_ohm_m2": 15.8, "resistivity_times_mean_free_path_along_worst_axis_1e-16_ohm_m2": 209}, "structure": {"cell": {"a": 3.967, "c": 17.165}, "sites": [["Th", "4e", 0, 0, 0.1391], ["Ge", "4c", 0, 0.5, 0], ["S", "4e", 0, 0, 0.3122]], "relaxed_in": "r²SCAN", "starting_structure": "a measured one from the Crystallography Open Database"}, "ground_state": {"method": "r²SCAN", "program": "dft", "energy_above_hull_meV_per_atom": 0, "magnetic_order": "none"}, "notes_on_the_results": {"notes": ["The plasma frequency is 5.36 eV in the ab plane and 1.24 along c, with a root mean square of 4.44. On their own k-mesh, these sums have 0.23 states per eV and atom at the Fermi level.", "The resistivity times λ is 15.8 × 10⁻¹⁶ Ω m² in the ab plane and 209 along c, with a harmonic mean of 22.8.", "The remaining notes are on the crystal's structure and ground state.", "Learned potentials relaxed some other structures of this formula and put them higher, and DFT didn't calculate them, so one may still be lower."]}, "run_times": {"this_property": ["r²SCAN single point with band energies, 2 runs (6 atoms, 400 k-points): 11 s (bands at 65 k-points) and 15 s (bands at 157 k-points) on 4 vCPUs (AMD EPYC).", "r²SCAN single point with band energies, 18 runs (6 atoms, 400 k-points): from 9 s (bands at 320 k-points) to 30 s (bands at 2,475 k-points) on 16 vCPUs (AMD EPYC), summing to 5.7 min.", "BoltzTraP2, band interpolation and Boltzmann transport, 5 runs (6 atoms): from 4 s (2 bands, 65 irreducible k-points) to 40 s (3 bands, 2,436 irreducible k-points) on 4 vCPUs (Intel Xeon), summing to 68 s.", "BoltzTraP2, band interpolation and Boltzmann transport, 2 runs (6 atoms, 3 bands): 4.2 min (6,664 irreducible k-points) and 22 min (14,850 irreducible k-points) on 32 vCPUs (AMD EPYC).", "Together these used 16 vCPU-hours."]}}